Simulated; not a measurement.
{"formula": "NiRhO2", "space_group": "Pmmm", "property": "optical response and colour of a metal", "method": {"name": "r²SCAN+U (U = 2.4 eV on Ni)", "program": "dft", "known_error": "In our tests on 21 metals, its reflectance near 633 nm missed the measured one by 4 percentage points in the median, but by 19 to 28 in copper, TiN and AuAl₂, and in an earlier test by 38 in VN."}, "notes": ["The spectrum is that of independent particles, without local fields or spin–orbit coupling. The free electrons' damping isn't calculated, but taken as 0.1 eV. The transitions between bands are smeared by 0.1 eV, and their lifetimes, which would smooth peaks and dips, are left out.", "A reflectance is a flat surface's at normal incidence, and the colour is that of its mirror reflection in daylight. They and ε are means over polarisations. The film is free-standing and has that mean ε, and the sunlight is AM1.5G. The sphere is far smaller than the wavelength, and a value for a range is a mean over photon energy. The dip is the lowest clear local minimum from 390 to 750 nm, and its place is only rough.", "Correlation, which makes the electrons of a narrow d band heavier, is left out, so the real plasma energies are probably lower.", "The lowest plasmon is taken as the first energy at which ε₁ rises through zero with an ε₂ under 2, or under 5 if that zero is sharp. The strongest peak of energy loss can lie far higher."], "caution": "The crystal's structure or ground state is in some doubt; see the notes after the results.", "values": {"unscreened_plasma_energy_of_free_electrons_eV": 4.1, "least_unscreened_plasma_energy_over_polarisations_eV": 1.84, "polarisation_of_plasmon_and_onset": "along a", "lowest_plasmon_eV": 4.79, "interband_onset_eV": null, "width_of_clear_window_above_plasmon_eV": 0.0, "reflectance_percent": {"450 nm": 43, "550 nm": 40, "633 nm": 42, "650 nm": 42}, "permittivity_at_633_nm": {"ε1": 6.5, "ε2": 5.8}, "dip_in_reflectance": {"wavelength_nm": 410, "reflectance_percent": 38}, "interband_ε2": {"0.5 eV": 12, "0.75 eV": 11, "1 eV": 7.9, "1.25 eV": 4.6, "1.5 eV": 3.9, "2 eV": 6.1, "3 eV": 9.0, "5 eV": 2.8}, "colour_CIELAB": {"L*": 71, "a*": 0, "b*": -1, "C*": 2}, "sunlight_absorbed_by_an_opaque_piece_percent": 56, "daylight_through_a_10_nm_film_percent": 45, "width_of_hyperbolic_range_eV": 0.89, "absorption_of_a_small_sphere_in_water_um2_per_um3": {"400 to 700 nm": 19, "700 to 1350 nm": 4.3}, "mean_interband_ε2_from_800_to_2500_nm": 7.9}, "structure": {"cell": {"a": 2.708, "b": 3.086, "c": 5.158}, "sites": [["Ni", "1a", 0, 0, 0], ["Rh", "1h", 0.5, 0.5, 0.5], ["O", "2s", 0.5, 0, 0.2461]], "relaxed_in": "r²SCAN+U (U = 2.4 eV on Ni)", "starting_structure": "a calculated one from the Alexandria database"}, "ground_state": {"method": "r²SCAN+U", "program": "dft", "energy_above_hull_meV_per_atom": 176, "magnetic_order": "none"}, "notes_on_the_results": {"notes": ["The free electrons' plasma energy is 4.10 eV (6.4 along a, 1.8 along b and 2.5 along c). The plasmon is given for light polarised along a, where the crystal conducts best. That polarisation's ε₁ first rises through zero at 3.02 eV, but with an ε₂ of 6.2 that is too damped to count as a plasmon. The lowest zero that is sharp, or has little loss, is the plasmon at 4.79 eV. By axis, the lowest plasmons are: 4.79 eV (a zero at 3.02 eV is too damped) along a, none under 8 eV (a zero at 0.49 eV is too damped) along b and 0.95 eV along c.", "Up to 8 eV, the mean ε₂ of the transitions between bands has local peaks of 13 at 0.6 eV and 11 at 2.5 eV. For light polarised along a, the ε₂ of the transitions between bands is already over 1 at 0.3 eV, the lowest energy that is looked at, so no onset is given. It is over 1 at the plasmon, so no clear window, in which it would stay under 1, opens there.", "At 633 nm, by axis, ε is −5.9 + 6.7i along a, 9.4 + 2.5i along b and 16 + 8.2i along c. Depending on the polarisation, it reflects 60% along a, 27% along b and 40% along c, a contrast of 34 points by the unrounded values.", "Between 0.5 and 5 eV, a small sphere of it in water absorbs with its most prominent peak at 4.08 eV, where its cross-section for each volume is 59 μm² per μm³ and ε is −1.6 + 3.3i for the polarisation that absorbs most. The sphere's plasmon needs ε₁ near −3.5 and a small ε₂.", "From 1.00 eV to 1.89 eV the crystal is hyperbolic: ε₁ is negative for one polarisation and positive for another, and in both larger in size than ε₂. The loss matters least at 1.20 eV, where ε is −26 + 13i along a, 5.7 + 3.0i along b and 6.3 + 1.6i along c. Its lower end is set by the positive ε₁, and just beyond it ε is 4.1 + 4.1i along b. Its upper end is set by the negative ε₁, and just beyond it ε is −6.7 + 6.8i along a.", "The remaining notes are on the crystal's structure and ground state.", "Another structure of this formula, one from Alexandria in space group R-3m, lies 42 meV per atom below the crystal.", "The crystal comes out as a metal with its U, which suits insulators: a U favours moments, and an order of charges or orbitals that would open a gap can be missed."]}, "run_times": {"this_property": ["r²SCAN+U single point with independent-particle optics (4 atoms, 4,992 k-points, 1,248-point k-mesh for the optics, 50 bands, k·p interpolation between the k-points): 2.4 min on 4 vCPUs (AMD EPYC)."]}}